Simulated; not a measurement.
{"formula": "Co2O(PO4)", "space_group": "I4_1/amd", "property": "magnetic moments under pressure", "method": {"name": "r²SCAN+U (U = 2.3 eV on Co), from cells of slightly less and more volume with the shape and atoms relaxed, at 0 K", "program": "dft", "known_error": "In our tests of r²SCAN on three strongly magnetic metals, the net moment's fall with pressure was within 12% of the measured one in two of them, but three times too small in YFe₂, and in 29 crystals whose d ln m/d ln V was 1 or more, another meta-GGA found no magnetic order in half, and typically differed by a factor of two in the rest."}, "notes": ["The remaining notes are on the crystal's structure and ground state.", "A real form can lie above another if it is made at high pressure or temperature. DFT can also misrank two forms, as r²SCAN puts rutile above anatase, and hcp Co above bcc.", "r²SCAN+U can choose the wrong magnetic order, or give one to a crystal that really has none."], "caution": "Some of these results are doubtful; see the notes after them.", "values": {"log_moment_slope_with_log_volume": 0.33, "hydrostatic_bulk_modulus_GPa": 160}, "structure": {"origin_choice": 2, "cell": {"a": 5.371, "c": 12.039}, "sites": [["Co", "8c", 0, 0, 0], ["P", "4b", 0, 0.25, 0.375], ["O", "4a", 0, 0.75, 0.125], ["O", "16h", 0, 0.0098, 0.3059]], "relaxed_in": "r²SCAN+U (U = 2.3 eV on Co)", "starting_structure": "a calculated one from the Materials Project"}, "ground_state": {"method": "r²SCAN+U", "program": "dft", "energy_above_hull_meV_per_atom": 43, "magnetic_order": "antiferromagnetic"}, "notes_on_the_results": {"notes": ["With 2% less and more volume (steps of 0.02 in ln V), and the shape and atoms relaxed, in the same magnetic order, the pressure changes by +3.33 and −3.06 GPa, which is a bulk modulus of 160 GPa. Each 1% of volume changes a by 0.22% and c by 0.57%.", "The integral of the spin density's size, which is 0.75 μB per atom, changes by −0.73% when squeezed and by +0.61% when stretched, so d ln m/d ln V is 0.33.", "Its elastic constants didn't settle whether the structure is mechanically stable, and these results are for it with its symmetry kept.", "The remaining notes are on the crystal's structure and ground state.", "Another structure of this formula, one from the Materials Project in space group C2/c, lies 23 meV per atom below the crystal.", "The crystal comes out as a metal with its U, which suits insulators: a U favours moments, and an order of charges or orbitals that would open a gap can be missed."]}, "run_times": {"this_property": ["r²SCAN+U relaxation in a fixed cell, 5 runs (16 atoms, 512 k-points, spin-polarised): from 22 s (1 step) to 45 s (3 steps) on 16 vCPUs (AMD EPYC), summing to 2.7 min."]}}